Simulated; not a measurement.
{"material": "amorphous C₅₁H₂₈Si₂₁ at 2.037 g/cm³", "nominal_atomic_percent": {"C": 51.0, "H": 28.0, "Si": 21.0}, "how_its_cells_were_made": "Learned potentials (NEPs) cooled 6 melts of about 123 atoms (starting temperature 3800 to 4000 K) at 8.3 to 8.8 K/ps, at the stated density. Of several coolings of each, the amorphous one of lowest energy was annealed by the learned potential PET-MAD. The amorphous ones were 5 from NEP89. VASP, in r²SCAN+rVV10 without spin, then relaxed each glass's atoms at 0 K. Springs hindered gas molecules from forming while it was hot. The density is an input. So fast a quench leaves far more dangling bonds than a real film has, and the composition may really crystallise or unmix.", "caution": "Some of these results are doubtful; see the notes after them.", "remarks": ["Some of these results are doubtful; see the notes after them."], "cell": "Number 5 of 5. One cell's values scatter about the glass's.", "atoms_in_the_cell": {"C": 62, "H": 34, "Si": 25}, "structure": {"method": "A learned potential's quench, last relaxed in r²SCAN+rVV10 by our DFT code.", "cubic_cell_side_angstrom": 10.648, "positions_angstrom": {"C": [[0.67, 0.61, 6.53], [4.65, 4.15, 7.11], [6.84, 2.9, 8.41], [0.04, 0.57, 2.34], [6.47, 6.19, 8.5], [6.23, 2.35, 2.92], [8.35, 1.12, 2.67], [9.49, 8.8, 9.41], [3.47, 4.09, 9.37], [9.88, 8.26, 3.53], [7.7, 0.18, 0.14], [7.73, 2.17, 4.83], [3.44, 6.89, 8.33], [5.62, 6.61, 5.83], [10.05, 1.06, 6.02], [8.77, 7.62, 2.96], [2.89, 0.96, 3.48], [4.75, 9.16, 10.19], [9.03, 10.57, 0.55], [1.93, 8.21, 0.18], [9.88, 1.04, 4.6], [1.76, 0.69, 5.63], [7.08, 6.61, 6.18], [8.64, 1.41, 4.04], [6.7, 6.32, 3.2], [7.11, 1.51, 2.13], [9.71, 4.58, 4.72], [4.96, 2.82, 2.48], [1.12, 0.6, 1.35], [3.03, 0.54, 6.41], [6.62, 2.78, 4.21], [1.64, 0.8, 4.26], [3.98, 5.63, 3.12], [9.36, 0.5, 1.86], [7.83, 6.96, 3.8], [6.54, 10.48, 6.88], [8.52, 7.62, 1.58], [5.61, 2.87, 9.04], [8.05, 7.05, 5.2], [5.82, 3.62, 6.33], [6.42, 6.44, 1.83], [8.08, 2.98, 9.26], [4.48, 3.61, 8.51], [7.52, 6.44, 7.47], [6.01, 9.35, 4.06], [2.08, 3.88, 1.81], [9.21, 7.61, 5.75], [6.9, 2.99, 6.99], [10.08, 7.57, 9.09], [4.6, 2.76, 1.18], [9.9, 9.74, 10.41], [5.83, 3.78, 4.92], [7.39, 7.09, 1.03], [0.31, 5.64, 1.08], [7.95, 2.33, 6.23], [2.14, 0.31, 9.36], [1.42, 5.13, 1.9], [10.11, 8.25, 4.88], [5.62, 9.29, 7.05], [9.05, 1.66, 6.79], [0.32, 0.78, 3.72], [6.84, 1.05, 0.79]], "H": [[5.36, 9.13, 0.45], [3.78, 0.92, 4.1], [3.85, 0.04, 5.92], [6.78, 0.3, 7.84], [10.16, 3.63, 4.41], [5.45, 9.18, 9.36], [7.48, 10.19, 6.41], [4.01, 8.13, 1.99], [4.72, 9.6, 7.58], [6.36, 7.06, 9.15], [9.89, 5.32, 3.94], [8.59, 9.06, 8.83], [6.67, 5.34, 9.16], [9.18, 1.62, 7.86], [10.31, 2.9, 1.13], [10.48, 1.52, 9.17], [6.09, 0.6, 6.27], [5.56, 10.35, 4.03], [2.84, 1.96, 3.02], [0.33, 8.78, 5.28], [7.26, 7.18, 10.61], [10.55, 8.81, 2.87], [9.25, 8.09, 0.95], [8.63, 4.44, 4.81], [7.84, 3.47, 10.21], [10.33, 4.86, 0.64], [6.12, 8.54, 7.67], [8.55, 2.03, 9.52], [3.38, 1.49, 6.84], [7.08, 9.49, 4.23], [7.4, 10.45, 9.82], [5.87, 8.9, 3.08], [10.34, 6.31, 1.67], [8.84, 3.58, 8.74]], "Si": [[9.35, 6.82, 7.5], [4.61, 6.04, 1.33], [5.15, 8.39, 5.45], [2.26, 6.35, 3.18], [2.78, 10.64, 1.92], [1.89, 10.33, 7.65], [5.39, 1.8, 10.53], [1.06, 2.49, 0.86], [10.52, 5.13, 6.31], [2.27, 5.42, 8.79], [3.65, 7.64, 10.15], [5.42, 5.56, 4.3], [3.07, 4.1, 5.92], [2.88, 8.45, 4.92], [1.23, 2.02, 9.22], [3.63, 4.09, 0.52], [2.51, 8.35, 2.02], [4.9, 6.03, 7.47], [1.9, 6.14, 5.53], [1.33, 3.71, 7.45], [1.07, 9.97, 10.58], [3.78, 0.12, 10.35], [2.48, 8.03, 7.11], [0.83, 6.8, 10.19], [3.6, 3.82, 3.4]]}}, "density": {"method": "It's an input.", "g_per_cm3": 2.04}, "pressure": {"method": "The static pressure at that density, in r²SCAN+rVV10 by our DFT code.", "known_error": "It was within 1.5 GPa of VASP's in 19 films. It depends on the quench, and isn't a prediction of a deposited film's stress.", "gpa": 0.5}, "thermal_conductivity": {"method": "Calculated by the harmonic theory of Allen and Feldman, in r²SCAN+rVV10 without spin, by our plane-wave PAW DFT code. That relaxed the cell's atoms again at its volume, to 0.003 eV/Å, and found its force constants by perturbation theory, at 500 eV and the k-point (¼, ¼, ¼). They were interpolated to 4×4×4 wavevectors. The long-ranged forces of the Born charges are left out in this cell, where the filled and empty levels at that k-point, which may be a defect's, lie within 0.5 eV, and the levels there are smeared by 0.05 eV. A mode's diffusivity sums its couplings to the others by the heat flux, and we gave that sum's delta function a Gaussian's standard deviation of 2 meV, which is four spacings of the lower half of the modes. The modes have Bose–Einstein statistics, and the structure is frozen at every temperature. Anharmonicity, the long free paths of sound waves, any electrons' heat and a film's interfaces are left out.", "known_error": "It failed its check, and can read far too low. For 17 films of silicon nitride, silicon and carbon at room temperature, it gave a median 0.7 of the measured value, and 0.4 to 1.0 for eight in ten. It told them apart no better than one constant does. Hydrogenated silicon came out at a third of the measured value, and a bulk diamond-like carbon at under a tenth. Three carbon films read 0.8 to 1.5 at room temperature, and 0.4 to 0.9 at 100 K.", "cautions": ["Some of these results are doubtful; see the notes after them."], "at_300_k_w_per_m_k": 0.756, "along_x_y_and_z_at_300_k_w_per_m_k": [0.709, 0.643, 0.915], "by_temperature_w_per_m_k": {"100 K": 0.345, "150 K": 0.507, "200 K": 0.62, "250 K": 0.699, "300 K": 0.756, "400 K": 0.828, "500 K": 0.87, "600 K": 0.897}, "notes_on_the_results": {"cautions": ["In this cell, halving or doubling the Gaussian changes the value at 100 K by 11%."]}}, "notes_on_the_results": {"caution": ["Some or all of this glass's cells have partly unmixed, into domains about as wide as a cell. So the values can depend on the cell's size, and needn't be a uniform glass's."], "remarks": ["1 of the 6 melts ended with crystallites or stacked layers, and is left out."]}, "run_times": ["r²SCAN+rVV10 relaxation, perturbation theory and Allen–Feldman sums in our DFT code (121 atoms): 641 s on 16 vCPUs (AMD EPYC)."]}